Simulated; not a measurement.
{"formula": "K2Pd2UTe4", "space_group": "C2/m", "property": "electric field gradients and quadrupole couplings", "method": {"name": "r²SCAN+rVV10", "program": "our DFT code", "known_error": "These runs use our DFT code's usual PAW data, as the ground state did."}, "notes": ["The gradients are for atoms at rest. Vzz is the tensor's principal value of largest size. A coupling is the size of eQVzz/h, for the isotope's tabulated quadrupole moment Q (Stone, IAEA, INDC(NDS)-0833, 2021). A site's number counts its element's sites in the structure's order.", "Spin–orbit coupling is left out, which can move the gradients at and beside U and Te. In our tests it moved some heavy elements' by next to nothing, and Bi's in Bi₂Se₃ by over half.", "The remaining notes are on the crystal's structure and ground state.", "A partly filled 5f shell has several states in r²SCAN, and a calculation can end in one that is up to 0.1 eV per atom above the lowest, with another gap and another ranking of the magnetic orders. In our tests, r²SCAN's volumes for metals with moments on uranium ran from 4% too small to 7% too large.", "DFT can miss strong correlation in the 5f bands of uranium, so the real states at the Fermi level may be quite different.", "r²SCAN+rVV10 can give a metal moments that are too large, or that the real one lacks, and can choose the wrong order."], "caution": "Some of these results are doubtful; see the notes after them.", "structure": {"cell": {"a": 15.563, "b": 4.291, "c": 8.441, "beta": 108.87}, "sites": [["K", "4i", 0.133, 0, 0.5671], ["Pd", "4i", 0.317, 0, 0.0047], ["U", "2a", 0, 0, 0], ["Te", "4i", 0.2021, 0, 0.1904], ["Te", "4i", 0.4853, 0, 0.2476]], "relaxed_in": "r²SCAN+rVV10", "starting_structure": "a calculated one from the Alexandria database"}, "values": {"sites": {"K": {"Vzz_1e21_V_per_m2": -0.76, "asymmetry": 0.45, "isotope": "39K", "quadrupole_coupling_size_MHz": 1.11, "highest_NQR_line_MHz": 0.573}, "Pd": {"Vzz_1e21_V_per_m2": -6.68, "asymmetry": 0.97, "isotope": "105Pd", "quadrupole_coupling_size_MHz": 107, "highest_NQR_line_MHz": 28.3}, "U": {"Vzz_1e21_V_per_m2": null}, "Te1": {"Vzz_1e21_V_per_m2": -28.6, "asymmetry": 0.4}, "Te2": {"Vzz_1e21_V_per_m2": 14.9, "asymmetry": 0.39}}}, "ground_state": {"method": "r²SCAN+rVV10", "program": "our DFT code", "energy_above_hull_meV_per_atom": 41, "magnetic_order": "ferrimagnetic", "kind_of_order_is_decided_in_this_method": false}, "notes_on_the_results": {"notes": ["In 10²¹ V/m², Vzz comes out as +8.63 (asymmetry 0.61) at U. That isn't given as a value, since the f shell may be partly filled, and this calculation can't be relied on for which of its orbitals are filled.", "The gradient at Pd is what is left of large parts that cancel. In our repeats of gradients over 0.3 × 10²¹ V/m² that passed our other checks, our DFT code's and VASP's sizes differed by over a quarter at 3 of 36 sites of Pd.", "At Pd, Te1 and Te2, a coarser mesh of k-points may change the gradient by up to a quarter, or by 0.04 × 10²¹ V/m² where it is small.", "The gradients are those of the magnetic state, whose order, uneven filling of the orbitals or slight distortion can give a site a gradient or an asymmetry that the structure's symmetry forbids. Where it makes a site's atoms differ, the largest is given. Vzz runs from −0.76 to −0.71 at K, from −6.68 to +6.15 at Pd, from +7.75 to +8.63 at U, from −28.6 to −27.4 at Te1 and from +14.4 to +14.9 at Te2. An NQR line leaves out the hyperfine field of that order, which would split it.", "Where the asymmetry is near 1, Vzz's sign and axis say little.", "The remaining notes are on the crystal's structure and ground state.", "The ground state's moments on uranium are the spins alone, without the orbital moments that spin–orbit coupling brings. The real moments on uranium, and their order, may be quite different, and in many such metals they vanish.", "In its magnetic order, a distortion shifts atoms by up to 0.06 Å, which is averaged out in the structure that is given."]}, "run_times": {"this_property": ["Our DFT code, r²SCAN+rVV10 single point with electric field gradients, 3 runs (18 atoms, 364 k-points, spin-polarised): 3.4 to 11 min each on 16 vCPUs (Intel Xeon), summing to 22 min.", "Our DFT code, r²SCAN+rVV10 search for the lowest filling of the orbitals with electric field gradients (18 atoms, 364 k-points, spin-polarised): 24 min on 16 vCPUs (Intel Xeon).", "Our DFT code, r²SCAN+rVV10 single point with electric field gradients on a coarser k-mesh as a check, 3 runs (18 atoms, 180 k-points, spin-polarised): 2.6 to 4.4 min each on 16 vCPUs (Intel Xeon), summing to 10 min.", "Our DFT code, r²SCAN+rVV10 search for the lowest filling of the orbitals with electric field gradients on a coarser k-mesh as a check (18 atoms, 180 k-points, spin-polarised): 19 min on 16 vCPUs (Intel Xeon).", "Together these used 20 vCPU-hours."]}}